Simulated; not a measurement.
{"formula": "Tl3Y2PaS6", "space_group": "C2/m", "property": "magnetic ground state among collinear orders", "method": {"name": "r²SCAN+rVV10", "program": "dft", "known_error": "On compounds of Ce, Yb and the actinides in our tests, it told rightly whether a magnet has a net moment or is an antiferromagnet in 29 of 41, and gave moments to 30 of 43 that have no magnetic order. Its competing phases and elements may have used any of our builds. Put on one zero, their energies agreed within 0.13 meV per atom in nine of ten, but about one magnetic run in fifty ended in another state."}, "notes": ["The moments are spins alone, and a site's is that within a sphere whose radius is about 0.4 of its atom's shortest bond.", "The values with spin–orbit coupling rest on a further run, with no atom moved and the spins started along c. All the others leave it out.", "The polarisation is averaged over about 0.1 eV.", "Few compounds of Pa have been made, so a missing competing phase is likelier than usual.", "A partly filled 5f shell has several states in r²SCAN, and a calculation can end in one that is up to 0.1 eV per atom above the lowest, with another gap and another ranking of the magnetic orders.", "The moments on protactinium are the spins alone, without the orbital moment, which opposes the spin and is usually as large or larger. The real moments on protactinium, and their order, may be quite different, or they may vanish.", "r²SCAN+rVV10 can give a metal moments that are too large, or that the real one lacks, and can choose the wrong order."], "caution": "Some of these results are doubtful; see the notes after them.", "structure": {"cell": {"a": 6.895, "b": 11.966, "c": 8.151, "beta": 106.91}, "sites": [["Tl", "2a", 0, 0, 0], ["Tl", "4g", 0, 0.3285, 0], ["Y", "4h", 0, 0.1663, 0.5], ["Pa", "2d", 0, 0.5, 0.5], ["S", "4i", 0.2325, 0, 0.6923], ["S", "8j", 0.2318, 0.3335, 0.69]], "relaxed_in": "r²SCAN+rVV10", "starting_structure": "a calculated one from the Alexandria database"}, "values": {"magnetic_order": "ferromagnetic", "kind_of_order_is_decided_in_this_method": false, "net_moment_μB_per_formula_unit": 1.43, "magnetisation_T": 0.052, "site_moments_μB": {"Pa": 0.96}, "spin_polarisation_at_fermi_level_percent": 25, "with_spin_orbit": {"sizes_of_spin_moments_μB": {"Pa": 0.85}, "net_spin_moment_μB_per_formula_unit": 1.54}, "without_it_on_the_same_k_points": {"sizes_of_spin_moments_μB": {"Pa": 0.97}, "net_spin_moment_μB_per_formula_unit": 1.61}, "list_of_orders": [{"order": "spins opposed in none of the Pa–Pa pairs at 6.90 Å and all at 8.15 Å", "energy_meV_per_magnetic_atom": -1.9}, {"order": "parallel spins", "energy_meV_per_magnetic_atom": 0}, {"order": "spins opposed in 2/3 of the Pa–Pa pairs at 6.90 Å and half at 8.15 Å", "energy_meV_per_magnetic_atom": 8.4}, {"order": "spins opposed in 2/3 of the Pa–Pa pairs at 6.90 Å and all at 8.15 Å", "energy_meV_per_magnetic_atom": 8.4}]}, "ground_state": {"method": "r²SCAN+rVV10", "program": "dft", "energy_above_hull_meV_per_atom": 77}, "notes_on_the_results": {"notes": ["By their coarse meshes of k-points, the list's energies can be several meV off.", "The magnetic order is undecided, since the lowest states are too close to rank with confidence. One of them has opposed spins and no net moment, and the values are for another.", "This is the lowest state found from eight collinear starts. The list's distances and energies, per Pa, are from rougher runs with fewer k-points, on the structure relaxed from parallel spins. With the two compared states relaxed and with the full k-points, the best other state lies 0.7 meV per Pa higher. The list leaves out further states, from +8.5 up.", "It isn't a half-metal: the minority spin has a gap of 2.11 eV, but the Fermi level lies 0.25 eV above it. r²SCAN puts the filled 5f levels of protactinium too high and the empty ones too low, which can close a gap, and then makes its magnetic order and spin polarisation unreliable."]}}